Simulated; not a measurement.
{"formula": "Cs2MnBr2Cl4", "space_group": "I4/mmm", "property": "electric field gradients and quadrupole couplings", "method": {"name": "r²SCAN+U+rVV10 (U = 1.7 eV on Mn)", "program": "dft", "known_error": "In our tests on 74 crystals, none a known magnet or with a U, 83 quadrupole couplings lay typically 10% from the measured ones, but small ones can be far off, and in four salts with nearly degenerate d orbitals Fe's Mössbauer splittings were mostly 1.6 to 3 times too large."}, "notes": ["The gradients are for atoms at rest. Vzz is the tensor's principal value of largest size. A coupling is the size of eQVzz/h, for the isotope's tabulated quadrupole moment Q (Stone, IAEA, INDC(NDS)-0833, 2021).", "The gradients are those of the magnetic state, whose order, uneven filling of the orbitals or slight distortion can give a site a gradient or an asymmetry that the structure's symmetry forbids. Where it makes a site's atoms differ, the largest is given. An NQR line leaves out the hyperfine field of that order, which would split it.", "The remaining notes are on the crystal's structure and ground state.", "In our tests on five chlorides and bromides, the gap in r²SCAN with a U was up to 1.5 eV too narrow.", "r²SCAN+U+rVV10 can choose the wrong magnetic order, or give one to a crystal that really has none."], "values": {"sites": {"Cs": {"Vzz_1e21_V_per_m2": 1.45, "asymmetry": 0.0, "isotope": "133Cs", "quadrupole_coupling_size_MHz": 0.12, "highest_NQR_line_MHz": 0.026}, "Mn": {"Vzz_1e21_V_per_m2": 0.86, "asymmetry": 0.0, "isotope": "55Mn", "quadrupole_coupling_size_MHz": 6.87, "highest_NQR_line_MHz": 2.06}, "Br": {"Vzz_1e21_V_per_m2": 44.4, "asymmetry": 0.0, "isotope": "79Br", "quadrupole_coupling_size_MHz": 331, "highest_NQR_line_MHz": 166}, "Cl": {"Vzz_1e21_V_per_m2": 19.3, "asymmetry": 0.01, "Vzz_axis": "at right angles to c (towards a neighbouring Mn)", "isotope": "35Cl", "quadrupole_coupling_size_MHz": 38.0, "highest_NQR_line_MHz": 19.0}}}, "structure": {"cell": {"a": 7.393, "c": 9.857}, "sites": [["Cs", "4d", 0, 0.5, 0.25], ["Mn", "2a", 0, 0, 0], ["Br", "4e", 0, 0, 0.2524], ["Cl", "8h", 0.2198, 0.2198, 0]], "relaxed_in": "r²SCAN+U+rVV10 (U = 1.7 eV on Mn)", "starting_structure": "a calculated one, made by putting other elements into a structure from the Materials Project or the Crystallography Open Database and relaxing it with the learned potential PET-OMat"}, "ground_state": {"method": "r²SCAN+U+rVV10", "program": "dft", "energy_above_hull_meV_per_atom": 41, "magnetic_order": "antiferromagnetic"}, "notes_on_the_results": {"notes": ["Among the atoms of Cl, Vzz lies along 2 different directions.", "By Löwdin's projections, Cl's p orbital along the axis of Vzz holds 1.61 electrons, and the two across it 1.88 each on average. These counts move charge from anions to cations, so they compare only between sites with like neighbours, and to about 0.03 electron. In our tests such counts followed large changes of a gradient, but not always those of about 10%."]}, "run_times": {"this_property": ["r²SCAN+U+rVV10 single point with electric field gradients (18 atoms, 72 k-points, spin-polarised): 54 s on 16 vCPUs (Intel Xeon).", "r²SCAN+U+rVV10 single point (18 atoms, 72 k-points, spin-polarised): 41 s on 16 vCPUs (Intel Xeon).", "Together these used 25 vCPU-minutes."]}}